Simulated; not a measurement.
{"material": "amorphous SiO₂/largely crystalline HfO₂ with an oxide layer of 50% Ra and 50% Yb", "family": "dipole layers between amorphous silica and largely crystalline hafnia", "design": {"dopant": "Yb", "codopant": "Ra", "share": 50}, "added_cations_1e14_per_cm2": {"Ra": 3.63, "Yb": 3.63}, "method": "Learned potentials made this structure. NEP89 quenched the two films, and PET-MAD relaxed them, and then, with every mass set to 25 u, melted the middle of the stack at 5000 K, held it at 3200 K for 4.5 ps, cooled it to 1400 K in 9 ps and then to 100 K, and relaxed it. r²SCAN in VASP at 420 eV (PAW, Γ point, dipole correction) then relaxed it for up to 12 steps, towards 0.12 eV/Å. Atoms tagged 0 stayed where the potentials put them, and those tagged 2 moved as one body. A threshold shift is the vacuum step of a blank, which is the same stack with a layer of HfO₂, less this stack's. The learned potential is poor for open 4f shells, so it melted Lu in place of Yb, and only the DFT relaxation tells the two apart. There Yb is trivalent, with its 4f electrons held in the core, so their levels are left out of the gap. Our DFT code has no PAW file of Eu, Gd or Yb with 4f in the core, so VASP calculated these cells. The undoped ones are our DFT code's.", "check_against_measurements": "This method missed its check: for six elements, differences between mean shifts were 0.32 V off, where 0.25 was allowed and predicting no change gives 0.44. That supports a large change's direction, and not its size. The other quantities are unchecked. No measured shift was compared for Ra. No measured shift was compared for Yb.", "limits": "There is no silicon channel, gate metal or fixed charge, and the layer was put at the interface by hand. The potentials have no explicit long-range electrostatics. PET-MAD's energies favour large dipoles more than r²SCAN's do, so it probably exaggerates differences between layers. The slab's free faces can set its gap. The melt's height is fixed by an assumed volume for each oxide, which the added thickness mostly repeats.", "note": "This is one small glass. Its step scatters from glass to glass by 0.6 to 1.2 V, depending on the layer, so only the mean of many is a prediction. A state's shares are of its weight inside VASP's PAW spheres, and another division would give other shares.", "zero_of_the_shifts": "The blank only adds HfO₂ to HfO₂, which should shift nothing, yet its vacuum step lies 0.26 ± 0.05 V from that of the stack with no layer, for an unknown cause. So the zero of these shifts is unsure by about that much, and those from the blank were mostly more negative than the measured ones.", "threshold_shift_of_all_cells_V": {"mean": -0.791, "standard_error": 0.085, "cells": 128, "mean_from_the_stack_with_no_layer": -0.526}, "r2SCAN": {"vacuum_step_hafnia_less_silica_eV": -1.035, "slab_gap_eV": 4.208, "highest_filled_state_shares": {"Si": 0.0, "O": 0.94, "Hf": 0.03, "Yb": 0.03, "Ra": 0.0}, "lowest_empty_state_shares": {"Si": 0.0, "O": 0.17, "Hf": 0.81, "Yb": 0.01, "Ra": 0.01}, "threshold_shift_V": -0.505, "largest_force_left_eV_per_angstrom": 0.104, "dopants": {"Ra": {"effective_coordination_number": 6.7, "oxygen_bond_angstrom": 2.838, "share_of_its_oxygens_on_Si": 0.21, "share_of_its_oxygens_on_Hf": 0.88}, "Yb": {"effective_coordination_number": 5.0, "oxygen_bond_angstrom": 2.18, "share_of_its_oxygens_on_Si": 0.44, "share_of_its_oxygens_on_Hf": 0.56}}, "Si_O_Si_bridges": 43, "oxygens_on_one_Si": 10, "O_O_bonds": 0}, "structure_from_the_learned_potentials": {"cell_angstrom": [10.5, 10.5, 30.0], "elements": "Si O Si O O O O Si Si Si O Si Si O O O O O Si O O O Si Si O O Si O O Si Si O Si O O O O O Si O O Si O O O O O Si Si O O O O Si Si O O O O O O Si Si O O O O Si O Si O O O Hf Hf O Hf Hf O Hf Hf O O O O O O O O O Hf Hf Hf O O O O O O O Hf Hf Hf Hf O O O O Hf O O O Hf O O Hf O O O O O Hf O O O O O Hf O O O O Hf O Hf Hf Hf Hf O O O O O Hf O Yb Ra O Yb O O O O Ra O O O Yb Yb Ra Ra O", "tags": "111110010000110110011101010101100001001110000101001011000001110010111011222111211211211111222111121211121212111112122212112122121112111112111221111111111111111111", "positions_angstrom": [[6.427, 6.909, 9.82], [8.078, 7.803, 13.161], [1.842, 4.268, 10.655], [3.223, 0.91, 12.199], [7.176, 0.433, 9.792], [4.228, 0.771, 6.099], [3.615, 0.023, 8.454], [10.011, 5.824, 10.057], [8.544, 1.323, 6.215], [1.654, 8.799, 6.719], [7.317, 7.693, 6.196], [6.32, 3.353, 6.251], [8.47, 3.481, 10.704], [7.042, 3.075, 10.164], [10.498, 6.438, 8.64], [6.562, 5.986, 11.109], [9.141, 4.524, 9.663], [3.289, 8.769, 6.55], [4.272, 9.977, 7.069], [6.775, 8.452, 10.38], [0.449, 0.787, 12.329], [10.316, 6.73, 13.716], [1.027, 1.058, 5.93], [5.738, 2.958, 9.272], [3.034, 5.487, 8.116], [4.754, 1.952, 10.152], [7.544, 6.204, 6.839], [9.286, 6.859, 11.073], [8.376, 9.32, 8.079], [4.727, 1.393, 11.685], [0.654, 2.382, 15.72], [3.107, 3.1, 7.225], [0.102, 6.146, 7.06], [7.594, 2.522, 5.666], [7.888, 10.376, 5.799], [9.268, 2.166, 11.151], [9.104, 5.886, 6.532], [1.35, 9.315, 8.261], [1.788, 1.405, 11.595], [9.774, 10.323, 9.969], [0.704, 5.322, 11.063], [2.081, 4.222, 7.76], [1.308, 1.248, 7.536], [0.946, 4.78, 6.753], [2.177, 1.953, 5.152], [1.846, 3.027, 11.695], [8.712, 1.345, 7.859], [6.888, 9.924, 11.007], [7.343, 9.203, 6.799], [6.665, 4.953, 6.258], [5.191, 2.547, 12.707], [1.139, 9.95, 5.672], [5.624, 10.498, 11.852], [4.035, 5.57, 9.375], [8.544, 0.18, 8.983], [5.803, 9.532, 7.191], [6.145, 2.661, 7.729], [0.892, 7.412, 6.411], [7.179, 6.339, 8.418], [8.381, 4.204, 12.165], [1.507, 3.692, 9.186], [9.843, 10.294, 11.571], [2.012, 0.276, 8.647], [4.918, 3.121, 5.414], [3.204, 5.15, 10.735], [10.025, 1.533, 5.57], [1.741, 0.852, 10.1], [9.585, 7.548, 12.538], [5.08, 4.398, 9.176], [3.613, 2.255, 5.925], [4.818, 6.975, 9.429], [9.031, 9.371, 15.641], [2.047, 9.536, 22.999], [9.053, 7.864, 24.129], [0.314, 5.428, 22.521], [0.287, 5.983, 20.538], [9.062, 2.522, 21.949], [7.487, 3.99, 19.484], [9.062, 4.438, 23.026], [5.887, 6.823, 15.94], [5.806, 7.506, 20.238], [7.304, 6.619, 24.257], [1.074, 8.39, 15.905], [7.284, 1.074, 21.711], [5.551, 1.472, 23.703], [7.879, 3.912, 14.549], [0.045, 5.467, 16.225], [2.009, 3.011, 16.303], [5.873, 8.645, 15.233], [9.62, 7.899, 17.778], [3.794, 0.137, 23.536], [7.295, 0.136, 23.548], [5.55, 7.873, 24.123], [0.372, 3.031, 14.249], [3.794, 3.572, 21.472], [8.836, 5.247, 18.573], [1.878, 10.243, 18.121], [3.806, 9.059, 24.839], [8.214, 10.211, 12.052], [9.054, 1.468, 23.719], [0.672, 10.462, 19.897], [4.972, 2.797, 17.787], [1.786, 7.45, 20.347], [3.814, 5.431, 22.519], [7.614, 8.301, 19.953], [2.053, 1.472, 23.701], [7.138, 5.802, 20.486], [2.042, 6.965, 22.322], [3.741, 6.12, 18.197], [3.997, 0.982, 21.628], [9.827, 0.255, 18.511], [3.847, 6.434, 20.383], [2.116, 2.555, 21.954], [5.564, 4.445, 23.016], [8.884, 2.665, 19.837], [0.293, 0.134, 23.546], [5.544, 6.964, 22.317], [3.803, 6.617, 24.26], [1.941, 6.765, 18.504], [0.299, 9.054, 24.848], [0.809, 0.752, 15.563], [3.631, 0.206, 19.698], [7.293, 9.057, 24.848], [4.92, 2.385, 15.807], [2.063, 4.442, 23.018], [0.304, 6.613, 24.266], [7.308, 3.565, 21.576], [7.319, 5.429, 22.519], [0.37, 3.457, 21.535], [5.787, 2.638, 19.721], [3.888, 6.504, 16.26], [5.552, 9.537, 22.987], [0.146, 9.866, 16.862], [5.049, 9.294, 19.861], [9.883, 7.249, 15.786], [9.167, 7.11, 19.555], [5.564, 2.534, 21.929], [2.05, 7.868, 24.128], [4.534, 0.863, 18.018], [7.897, 6.475, 15.827], [0.105, 0.885, 21.649], [9.056, 6.961, 22.321], [9.047, 9.532, 23.002], [6.128, 2.938, 14.402], [6.808, 3.656, 17.537], [7.514, 9.657, 14.308], [2.199, 5.126, 14.547], [9.857, 2.669, 16.674], [7.257, 5.762, 13.047], [5.673, 5.375, 14.463], [7.356, 1.347, 14.203], [5.657, 6.885, 18.198], [2.408, 9.349, 20.453], [3.392, 10.321, 15.718], [0.04, 8.548, 20.219], [10.397, 8.9, 12.177], [3.685, 4.185, 18.25], [8.664, 4.442, 16.466], [9.109, 2.521, 13.304], [0.852, 3.812, 18.678], [7.331, 0.193, 19.019], [2.055, 1.632, 20.05]]}, "structure_after_r2SCAN": {"cell_angstrom": [10.5, 10.5, 30.0], "elements": "Si O Si O O O O Si Si Si O Si Si O O O O O Si O O O Si Si O O Si O O Si Si O Si O O O O O Si O O Si O O O O O Si Si O O O O Si Si O O O O O O Si Si O O O O Si O Si O O O Hf Hf O Hf Hf O Hf Hf O O O O O O O O O Hf Hf Hf O O O O O O O Hf Hf Hf Hf O O O O Hf O O O Hf O O Hf O O O O O Hf O O O O O Hf O O O O Hf O Hf Hf Hf Hf O O O O O Hf O Yb Ra O Yb O O O O Ra O O O Yb Yb Ra Ra O", "tags": "111110010000110110011101010101100001001110000101001011000001110010111011222111211211211111222111121211121212111112122212112122121112111112111221111111111111111111", "positions_angstrom": [[6.451, 6.885, 9.859], [7.96, 7.826, 13.074], [1.828, 4.264, 10.651], [3.214, 0.912, 12.19], [7.17, 0.428, 9.778], [4.228, 0.771, 6.099], [3.615, 0.023, 8.454], [9.994, 5.81, 10.045], [8.544, 1.323, 6.215], [1.654, 8.799, 6.719], [7.317, 7.693, 6.196], [6.32, 3.353, 6.251], [8.494, 3.442, 10.682], [7.044, 3.065, 10.161], [10.498, 6.438, 8.64], [6.612, 5.968, 11.148], [9.159, 4.489, 9.634], [3.289, 8.769, 6.55], [4.272, 9.977, 7.069], [6.786, 8.446, 10.368], [0.451, 0.746, 12.308], [10.098, 6.631, 13.65], [1.027, 1.058, 5.93], [5.74, 2.954, 9.278], [3.034, 5.487, 8.116], [4.744, 1.946, 10.135], [7.544, 6.204, 6.839], [9.246, 6.868, 11.005], [8.376, 9.32, 8.079], [4.716, 1.379, 11.668], [0.621, 2.272, 15.657], [3.107, 3.1, 7.225], [0.102, 6.146, 7.06], [7.594, 2.522, 5.666], [7.888, 10.376, 5.799], [9.268, 2.102, 11.096], [9.104, 5.886, 6.532], [1.35, 9.315, 8.261], [1.775, 1.4, 11.593], [9.771, 10.281, 9.955], [0.692, 5.326, 11.048], [2.081, 4.222, 7.76], [1.308, 1.248, 7.536], [0.946, 4.78, 6.753], [2.177, 1.953, 5.152], [1.826, 3.024, 11.688], [8.712, 1.345, 7.859], [6.888, 9.915, 10.996], [7.343, 9.203, 6.799], [6.665, 4.953, 6.258], [5.202, 2.521, 12.686], [1.139, 9.95, 5.672], [5.602, 10.479, 11.813], [4.039, 5.564, 9.384], [8.544, 0.18, 8.983], [5.803, 9.532, 7.191], [6.145, 2.661, 7.729], [0.892, 7.412, 6.411], [7.179, 6.339, 8.418], [8.426, 4.15, 12.142], [1.508, 3.684, 9.178], [9.828, 10.28, 11.56], [2.012, 0.276, 8.647], [4.918, 3.121, 5.414], [3.196, 5.135, 10.729], [10.025, 1.533, 5.57], [1.741, 0.861, 10.091], [9.472, 7.545, 12.484], [5.083, 4.391, 9.174], [3.613, 2.255, 5.925], [4.837, 6.956, 9.466], [8.948, 9.275, 15.606], [2.036, 9.402, 22.92], [9.042, 7.731, 24.05], [0.303, 5.294, 22.442], [0.287, 5.856, 20.478], [9.058, 2.386, 21.88], [7.467, 3.852, 19.453], [9.052, 4.305, 22.947], [5.805, 6.673, 15.914], [5.77, 7.37, 20.159], [7.293, 6.486, 24.178], [0.974, 8.259, 15.818], [7.273, 0.949, 21.665], [5.54, 1.339, 23.624], [7.881, 3.79, 14.514], [-0.042, 5.384, 16.149], [1.998, 2.876, 16.209], [5.782, 8.486, 15.204], [9.549, 7.739, 17.728], [3.783, 0.003, 23.457], [7.284, 0.003, 23.468], [5.54, 7.739, 24.043], [0.31, 2.911, 14.186], [3.785, 3.429, 21.437], [8.803, 5.11, 18.556], [1.837, 10.102, 18.064], [3.795, 8.925, 24.76], [8.202, 10.234, 12.044], [9.043, 1.335, 23.64], [0.64, 10.318, 19.815], [4.937, 2.696, 17.774], [1.767, 7.318, 20.278], [3.803, 5.298, 22.44], [7.573, 8.129, 19.887], [2.042, 1.339, 23.622], [7.067, 5.642, 20.431], [2.031, 6.832, 22.243], [3.7, 5.951, 18.143], [3.978, 0.845, 21.568], [9.785, 0.066, 18.456], [3.824, 6.277, 20.324], [2.106, 2.412, 21.885], [5.553, 4.311, 22.937], [8.856, 2.516, 19.796], [0.282, 0.001, 23.467], [5.533, 6.831, 22.238], [3.792, 6.484, 24.181], [1.943, 6.676, 18.431], [0.288, 8.921, 24.768], [0.75, 0.639, 15.504], [3.592, 0.065, 19.646], [7.282, 8.924, 24.768], [4.91, 2.295, 15.806], [2.052, 4.309, 22.938], [0.293, 6.48, 24.187], [7.308, 3.429, 21.539], [7.308, 5.295, 22.44], [0.361, 3.32, 21.496], [5.774, 2.531, 19.697], [3.861, 6.222, 16.201], [5.542, 9.404, 22.908], [0.115, 9.758, 16.792], [5.006, 9.148, 19.823], [9.79, 7.16, 15.751], [9.143, 6.982, 19.501], [5.561, 2.409, 21.867], [2.039, 7.734, 24.048], [4.512, 0.769, 18.007], [7.805, 6.332, 15.702], [0.089, 0.737, 21.585], [9.046, 6.828, 22.242], [9.036, 9.398, 22.922], [6.066, 2.928, 14.407], [6.75, 3.593, 17.515], [7.414, 9.579, 14.302], [2.042, 5.062, 14.453], [9.828, 2.569, 16.614], [7.335, 5.672, 13.124], [5.667, 5.157, 14.423], [7.263, 1.266, 14.203], [5.595, 6.755, 18.114], [2.372, 9.205, 20.374], [3.373, 10.36, 15.685], [0.024, 8.4, 20.15], [10.342, 8.874, 12.182], [3.618, 4.025, 18.271], [8.633, 4.324, 16.442], [9.029, 2.401, 13.29], [0.806, 3.704, 18.637], [7.288, 0.103, 19.025], [2.03, 1.479, 20.008]]}, "run_times": ["melt and quench of 2 cells with the learned potential PET-MAD, 64 runs (162 atoms): 2,057 to 6,083 s each on 4 vCPUs (AMD EPYC, Intel Xeon).", "r²SCAN relaxation in VASP, 128 runs (162 atoms): 1,213 to 7,098 s each on 16 vCPUs (AMD EPYC, Intel Xeon).", "HSE06 single point in VASP, 4 runs (162 atoms): 1,849 to 2,240 s each on 16 vCPUs (AMD EPYC, Intel Xeon)."]}